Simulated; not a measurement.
{"formula": "Tl3Bi(PO4)2", "space_group": "P-3m1", "property": "relaxed structure and formation energy", "method": {"name": "r²SCAN", "program": "dft", "known_error": "On oxides and halides in our tests, it missed measured formation enthalpies by 0.07 eV per atom and volumes by 1% on average. Its competing phases and elements may have used any of our builds. Put on one zero, their energies agreed within 0.13 meV per atom in nine of ten, but about one magnetic run in fifty ended in another state."}, "notes": ["The values with spin–orbit coupling rest on a further run, with no atom moved. All the others leave it out. In our tests on four compounds of Pb, formation energies lay 0.12 eV per atom below measured enthalpies on average without the coupling, and 0.03 below with it.", "The hull is built from a list of measured and predicted phases of these elements, in the same method. Most of those were relaxed by a learned potential and then loosely by DFT, which in a few left the potential's cell as it was.", "Without spin–orbit coupling, which lowers free atoms of Tl, Pb, Bi and Po, the cohesive energy is too high.", "A label such as Tl1 counts that element's sites, in the structure's order.", "Our list of phases has no other structure of this formula, so none was compared.", "With spin–orbit coupling a gap in r²SCAN is usually too narrow, so it needn't be nearer the real one than the gap without."], "structure": {"cell": {"a": 5.749, "c": 8.153}, "sites": [["Tl", "1a", 0, 0, 0], ["Tl", "2d", "1/3", "2/3", 0.235], ["Bi", "1b", 0, 0, 0.5], ["P", "2d", "1/3", "2/3", 0.7385], ["O", "2d", "1/3", "2/3", 0.925], ["O", "6i", 0.1862, 0.8138, 0.6752]], "relaxed_in": "r²SCAN", "before_relaxation": {"source": "a calculated one from the Alexandria database", "space_group": "P-3m1", "cell": {"a": 5.76, "c": 8.507}, "sites": [["Tl", "1a", 0, 0, 0], ["Tl", "2d", "1/3", "2/3", 0.2187], ["Bi", "1b", 0, 0, 0.5], ["P", "2d", "1/3", "2/3", 0.7316], ["O", "2d", "1/3", "2/3", 0.9126], ["O", "6i", 0.1848, 0.8152, 0.672]]}}, "values": {"formation_energy_eV_per_atom": -1.792, "energy_above_hull_meV_per_atom": 63, "cohesive_energy_eV_per_atom": 4.51, "band_gap_eV": 3.97, "gap_is_direct": false, "least_direct_gap_eV": 4.03, "density_g_per_cm3": 7.2, "volume_Å3_per_atom": 16.67, "magnetic_order": "none", "formation_energy_with_spin_orbit_eV_per_atom": -1.709, "band_gap_with_spin_orbit_eV": 3.5, "least_direct_gap_with_spin_orbit_eV": 3.58, "dimensions_of_bonding": 3, "is_polar": false, "nearest_neighbours_Å": {"P–O": 1.52, "Bi–O": 2.34, "Tl–O": 2.53}, "neighbours": {"Tl1": "12 O (6 at 3.23 and 6 at 3.38 Å)", "Tl2": "7 O (1 at 2.53 and 6 at 2.97 Å) [3 more O at 3.57 Å]", "Bi": "6 O at 2.34 Å [BiO₆ octahedron, angles 87 to 93°]", "P": "4 O (1 at 1.52 and 3 at 1.55 Å)", "O1": "1 P at 1.52 Å and 4 Tl (1 at 2.53 and 3 at 3.38 Å)", "O2": "1 P at 1.55 Å, 1 Bi at 2.34 Å (P–O–Bi 162°) and 3 Tl (2 at 2.97 and 1 at 3.23 Å)"}, "shortest_distances_of_other_pairs_Å": {"Tl–P": 3.33, "Tl–Tl": 3.83, "Tl–Bi": 3.96}, "lowest_mixture_of_other_formulas": [{"formula": "Tl3Bi5(PO4)6", "space_group": "C2/c", "share_of_atoms": 0.543, "formation_energy_eV_per_atom": -2.002, "structure_is_by_analogy": true}, {"formula": "Tl3PO4", "space_group": "P6_3", "share_of_atoms": 0.457, "formation_energy_eV_per_atom": -1.68, "structure_is_from": "the Materials Project"}], "energy_above_that_mixture_meV_per_atom": 63}, "notes_on_the_results": {"notes": ["DFT reaches this structure both by itself and after a learned potential has taken the relaxation's first steps. No distortion of lower symmetry was looked for, except any that an order of spins or orbitals brings, so the crystal may be unstable against one.", "Through its 12 O, Tl1 shares faces with 6 Tl and 2 Bi, and edges with 6 Tl and 6 P. Through its 7 O, Tl2 shares faces with 3 Tl, edges with 3 Bi and 3 P, and corners with 6 Tl and 1 P. Through its 6 O, Bi shares faces with 2 Tl, edges with 6 Tl, and corners with 6 P. Through its 4 O, P shares edges with 6 Tl, and corners with 1 Tl and 3 Bi.", "The formation energy is relative to hcp Tl, rhombohedral Bi, black P (measured enthalpies usually start from red P or else from white P, which lies higher) and O₂ molecules.", "No moments survive from a start with parallel spins.", "The band gap is indirect, from a point near k = (0.18, 0.4, 0.5) to a point near k = (0.47, 0, 0.28). At their nearest, the two edges' k-points lie 0.27 Å⁻¹ apart. The least direct gap lies at a point near k = (0.49, 0, 0.4). Here k is in the reciprocal axes of the conventional cell.", "Without spin–orbit coupling, a wide gap in r²SCAN of an oxide of Bi is typically within about 10% of the measured edge of absorption."]}, "run_times": {"relaxation_and_ground_state": ["The learned potential PET-MAD, first guess at the structure, which DFT may not use (14 atoms): 16 s on 4 vCPUs (AMD EPYC).", "r²SCAN single point, 3 runs (14 atoms): from 6 s (36 k-points) to 17 s (48 k-points, spin-polarised) on 4 vCPUs (Intel Xeon), summing to 34 s.", "r²SCAN relaxation, 3 runs (14 atoms): from 11 s (36 k-points, 5 steps) to 18 s (48 k-points, 7 steps) on 4 vCPUs (Intel Xeon), summing to 41 s.", "r²SCAN relaxation (14 atoms, 240 k-points, 2 steps): 8 s on 16 vCPUs (Intel Xeon).", "r²SCAN single point with band energies, 5 runs (14 atoms, 48 k-points): from 7 s (bands at 8 k-points) to 28 s (bands at 65 k-points) on 4 vCPUs (Intel Xeon), summing to 78 s.", "r²SCAN single point with band energies (14 atoms, 48 k-points, bands at 93 k-points): 16 s on 16 vCPUs (Intel Xeon).", "r²SCAN+SOC single point with band energies, 2 runs (14 atoms, 36 k-points): 6 s (bands at 11 k-points) and 14 s (with a search for the band edges over many further k-points) on 16 vCPUs (Intel Xeon).", "Together these used 23 vCPU-minutes."]}}